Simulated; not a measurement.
{"formula": "Tl2SbCl5", "space_group": "C2", "property": "orbital make-up of the electronic states", "method": {"name": "r²SCAN+rVV10, with Löwdin's projections of the states", "program": "our DFT code", "known_error": "In our tests on 61 crystals, our DFT code and VASP agreed within 0.05 eV on a centre and 1 point on a share nine times in ten, but another choice of orbitals often changes a share by 10 to 60% of itself, and typically moves a centre by 0.1 eV, or by 0.3 for an early metal's d and 0.7 for a metal's p."}, "notes": ["Our DFT code projects the states on free atoms' orbitals, made orthogonal by Löwdin's method, and our own script averages over energy, so counts and shares are approximate.", "A shell's centre is the mean energy of the middle 80% of its filled states, over all its element's atoms, and its marks are the means around their 10% and 90% points. Its count includes its share of the bonds, so a formally empty shell has one too.", "Energies are from the valence-band top, and states are counted down to −17 eV. A shell may have gaps between its marks, so its centre is a mean and needn't be a level. Weight in a distant band can pull a mark far out, and the centre too.", "The shares of the highest filled and the lowest empty state are means over any states that are degenerate with them. Those within 0.3 eV can differ, since a flatter band nearby can outweigh that state.", "The rest of the states lies in shells that aren't named, such as most elements' outer s, or in no orbital, as between the atoms.", "These states are calculated without spin–orbit coupling, which would split Sb 5p and Tl 6p.", "The remaining notes are on the crystal's structure and ground state.", "Without spin–orbit coupling, the gap in r²SCAN+rVV10 of a halide of Tl or Pb is typically about 10% too narrow."], "structure": {"cell": {"a": 12.247, "b": 5.737, "c": 8.77, "beta": 116.36}, "sites": [["Tl", "4c", 0.2189, 0, 0.7205], ["Sb", "2a", 0, 0.9749, 0], ["Cl", "2a", 0, 0.3981, 0], ["Cl", "4c", 0.0411, -0.0061, 0.319], ["Cl", "4c", 0.2377, 0.0023, 0.1094]], "relaxed_in": "r²SCAN+rVV10", "starting_structure": "a calculated one from the Alexandria database"}, "values": {"filled_shells": {"Tl 6s": {"electrons_per_atom": 2.0, "centre_eV": -3.33, "lower_mark_eV": -4.8, "upper_mark_eV": -0.7}, "Tl 6p": {"electrons_per_atom": 0.7, "centre_eV": null, "lower_mark_eV": null, "upper_mark_eV": -1.3}, "Sb 5s": {"electrons_per_atom": 1.9, "centre_eV": -7.3, "lower_mark_eV": -12.6, "upper_mark_eV": -0.4}, "Sb 5p": {"electrons_per_atom": 2.0, "centre_eV": null, "lower_mark_eV": null, "upper_mark_eV": -2.1}, "Cl 3p": {"electrons_per_atom": 5.4, "centre_eV": -2.26, "lower_mark_eV": -4.3, "upper_mark_eV": -0.9}}, "shares_within_0.3_eV_of_the_valence_band_top_percent": {"Cl 3p": 67, "Sb 5s": 16, "Tl 6s": 7, "Sb 5p": 7, "Tl 6p": 1, "the rest": 1}, "shares_within_0.3_eV_of_the_conduction_band_bottom_percent": {"Sb 5p": 57, "Cl 3p": 22, "Sb 5s": 5, "Tl 6p": 5, "the rest": 11}, "shares_of_the_highest_filled_state_percent": {"Cl 3p": 68, "Sb 5s": 16, "Sb 5p": 8, "Tl 6s": 6, "Tl 6p": 1, "the rest": 1}, "shares_of_the_lowest_empty_state_percent": {"Sb 5p": 58, "Cl 3p": 21, "Sb 5s": 5, "Tl 6p": 4, "the rest": 12}}, "ground_state": {"method": "r²SCAN+rVV10", "program": "our DFT code", "energy_above_hull_meV_per_atom": 73, "magnetic_order": "none"}, "notes_on_the_results": {"notes": ["Part of Tl 6p lies far down, among the s bands, which pull its lower mark down to −14.8 eV, and can pull its centre too, which comes out at −4.91 eV, so neither is given as a value.", "Part of Sb 5p lies far down, among the s bands, which pull its lower mark down to −14.7 eV, and can pull its centre too, which comes out at −5.15 eV, so neither is given as a value.", "The remaining notes are on the crystal's structure and ground state.", "The crystal lies 73 meV per atom above another structure of this formula, one built by analogy with a form of K₂SbCl₅, in space group P2_1/c."]}, "run_times": {"this_property": ["Our DFT code, r²SCAN+rVV10 single point with density of states (8 atoms, 6×6×6 k-mesh, 12×12×12 k-mesh for the density of states): 36 s on 16 vCPUs (AMD EPYC)."]}}